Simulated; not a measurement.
{"formula": "HfTiN2", "space_group": "P4/mmm", "property": "dilute substitutional solute", "of": {"solute": "C", "on_the_site_of": "N"}, "method": {"name": "r²SCAN supercell, relaxed in a fixed cell and corrected for its strain", "program": "dft", "known_error": "In pure non-magnetic metals, plain r²SCAN missed 22 measured heats of solution by 0.13 eV on average and up to 0.5, 32 changes of volume by 0.6 Å³ and up to 3.8, with transition metals' the worst, and 18 bindings with a vacancy by 0.07 eV and up to 0.2, and all three heats at saturation were 0.3 to 0.7 eV too high; no compound was checked."}, "notes": ["One atom of C took the place of one of N in a supercell of 68 atoms that repeats every 9.3 Å, and the atoms were relaxed in the fixed cell. Each of two unlike sites was calculated.", "No site between the atoms was calculated. Each relaxation kept its starting symmetry, so a lower form with less would have been missed. Zero-point motion and the entropy of vibrations are left out.", "An element's sites are numbered in the order in which the structure lists them.", "The values leave out spin–orbit coupling."], "values": {"replaces": "N", "site": ["N", "1b", 0, 0, 0.5], "heat_of_solution_from_its_element_eV": -1.51, "chemical_potential_of_the_replaced_atom_for_that_heat_from_its_element_eV": -2.92, "heat_of_solution_at_saturation_eV": 0.01, "change_of_volume_Å3_per_solute_atom": 1.5}, "structure": {"cell": {"a": 3.116, "c": 4.395}, "sites": [["Hf", "1a", 0, 0, 0], ["Ti", "1d", 0.5, 0.5, 0.5], ["N", "1b", 0, 0, 0.5], ["N", "1c", 0.5, 0.5, 0]], "relaxed_in": "r²SCAN", "starting_structure": "an ordered model of a disordered alloy, made by putting other elements into a structure from the Materials Project or the Crystallography Open Database and relaxing it with the learned potential PET-OMat"}, "ground_state": {"method": "r²SCAN", "program": "dft", "energy_above_hull_meV_per_atom": 46, "magnetic_order": "none"}, "notes_on_the_results": {"notes": ["Its heat of solution on N1 is −1.51 eV, counted from graphite (space group P6_3/mmc), so dissolving it gives off heat. That is for the growth of the host that favours the solute most, with a chemical potential, counted from the element at 0 K, of −2.92 eV for N, in equilibrium with solid HfN from OQMD and solid Ti₆N₅ from Alexandria. It would be −1.39 eV on N2. At saturation the heat on N1 is 0.01 eV, with chemical potentials, counted from the elements at 0 K, of −0.36 eV for C and −1.75 eV for N, in equilibrium with solid TiN from the Materials Project and solid Hf₂CN from our own calculations. That heat depends on how stable solid Hf₂CN really is, for which only a predicted structure was used. With little or no cost even then, it may dissolve far beyond the dilute limit, or form a compound that isn't listed. The other elements' sites weren't calculated, and may be cheaper. The host lies 46 meV per atom above its competing phases, which set the chemical potentials. Its own atoms' are on average that much higher, and one element's may be several times that, which would shift the heats.", "Relaxing moves the nearest atoms: 2 Hf by 0.02 Å outwards on average; 4 Ti by 0.07 Å inwards on average. By the cell's stress and the host's bulk modulus, each atom of C would swell the crystal by 1.5 Å³, or 14% of a mean atom's volume. No moment was put on the solute.", "The remaining notes are on the crystal's structure and ground state.", "Another structure of this formula, one from Alexandria in space group I4_1/amd, lies 6 meV per atom below the crystal."]}, "run_times": {"this_property": ["Choice of a supercell: 3 s on 16 vCPUs (Intel Xeon).", "r²SCAN single point (4 atoms, 3,570 k-points): 54 s on 4 vCPUs (Intel Xeon 6975P-C).", "r²SCAN single point, 6 runs: from 20 s (4 atoms, 3,570 k-points) to 3.8 min (68 atoms, 210 k-points) on 16 vCPUs (AMD EPYC), summing to 12 min.", "r²SCAN relaxation in a fixed cell, 4 runs (68 atoms, 3×3×3 k-mesh): from 45 s (4 steps) to 65 s (7 steps) on 16 vCPUs (AMD EPYC), summing to 3.5 min.", "Together these used 4.1 vCPU-hours.", "Its runs, timed or not, include those on the perfect crystal, but not any shared ones behind its elements' energies and its competing phases."]}}